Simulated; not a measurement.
{"formula": "Y12Ni5In", "space_group": "Immm", "property": "plasma frequency and Fermi velocity", "method": {"name": "r²SCAN", "program": "The DFT code and BoltzTraP2 26.3.1", "known_error": "In our tests on 28 metals, its plasma frequencies missed the measured ones by 13% in the median and were mostly too high, most of all in the magnets Fe and FeSn, at 1.7 and 2.6 times the measured."}, "notes": ["BoltzTraP2 interpolated the bands from 1530 irreducible k-points. The sums over the Fermi surface are at 300 K, without spin–orbit coupling. The plasma frequency is Drude's, unscreened. All electrons are taken to have one mean free path λ, which isn't calculated. Correlations that make electrons heavier are left out."], "values": {"plasma_frequency_eV": 1.59, "rms_fermi_velocity_1e5_m_per_s": 1.59, "resistivity_times_mean_free_path_1e-16_ohm_m2": 33.7, "lowest_plasma_frequency_eV": 1.51, "highest_plasma_frequency_eV": 1.71, "resistivity_times_mean_free_path_along_best_axis_1e-16_ohm_m2": 30.3, "resistivity_times_mean_free_path_along_worst_axis_1e-16_ohm_m2": 37.5}, "structure": {"cell": {"a": 9.41, "b": 9.636, "c": 9.882}, "sites": [["Y", "8l", 0, 0.1909, 0.2093], ["Y", "8m", 0.3057, 0, 0.3239], ["Y", "8n", 0.2976, 0.1827, 0], ["Ni", "2a", 0, 0, 0], ["Ni", "4g", 0, 0.3663, 0], ["Ni", "4j", 0.5, 0, 0.1229], ["In", "2c", 0.5, 0.5, 0]], "relaxed_in": "r²SCAN", "starting_structure": "a calculated one from the Alexandria database"}, "ground_state": {"method": "r²SCAN", "program": "dft", "energy_above_hull_meV_per_atom": 0, "magnetic_order": "none"}, "notes_on_the_results": {"notes": ["The plasma frequency is 1.71 eV along c, 1.55 along b and 1.51 along a, with a root mean square of 1.59. On their own k-mesh, these sums have 0.95 states per eV and atom at the Fermi level.", "The resistivity times λ is 30.3 × 10⁻¹⁶ Ω m² along c, 34.0 along b and 37.5 along a, with a harmonic mean of 33.7."]}, "run_times": {"this_property": ["r²SCAN single point with band energies, 10 runs (18 atoms, 96 k-points): from 16 s (bands at 38 k-points) to 88 s (bands at 765 k-points) on 16 vCPUs, summing to 8.8 min.", "BoltzTraP2, band interpolation and Boltzmann transport, 5 runs (18 atoms, 10 bands): from 4 s (38 irreducible k-points) to 17 s (1,530 irreducible k-points) on 4 vCPUs (AMD EPYC), summing to 34 s.", "Together these used 2.4 vCPU-hours."]}}